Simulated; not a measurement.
{"formula": "NiPtF6", "space_group": "R-3", "property": "magnetic ground state among collinear orders", "method": {"name": "r²SCAN+U (U = 2.4 eV on Ni)", "program": "dft", "known_error": "On oxides and halides with a U in our tests, it told rightly whether a magnet has a net moment or is an antiferromagnet in 158 of 184, missed measured ordered moments by 0.3 μB on average, and gave an order to 10 of 11 that really have none."}, "notes": ["The moments are spins alone, and a site's is that within a sphere whose radius is about 0.4 of its atom's shortest bond.", "The values with spin–orbit coupling rest on a further run, with no atom moved and the spins started along c. All the others leave it out.", "In our tests on five chlorides and bromides, the gap in r²SCAN with a U was up to 1.5 eV too narrow. We have tested no fluoride, whose gap may be several eV too narrow.", "With spin–orbit coupling a gap in r²SCAN+U is usually too narrow, so it needn't be nearer the real one than the gap without."], "caution": "Some of these results are doubtful; see the notes after them.", "values": {"magnetic_order": "ferromagnetic", "kind_of_order_is_decided_in_this_method": true, "net_moment_μB_per_formula_unit": 2.0, "magnetisation_T": 0.24, "site_moments_μB": {"Ni": 1.74}, "with_spin_orbit": {"sizes_of_spin_moments_μB": {"Ni": 1.74}, "net_spin_moment_μB_per_formula_unit": 1.99}, "without_it_on_the_same_k_points": {"sizes_of_spin_moments_μB": {"Ni": 1.74}, "net_spin_moment_μB_per_formula_unit": 2.0}, "list_of_orders": [{"order": "parallel spins", "energy_meV_per_magnetic_atom": 0}, {"order": "spins opposed in 2/3 of the Ni–Ni pairs at 4.92 Å and 2/3 at 5.37 Å", "energy_meV_per_magnetic_atom": 1.1}, {"order": "spins opposed in 1/3 of the Ni–Ni pairs at 4.92 Å and 1/6 at 5.37 Å", "energy_meV_per_magnetic_atom": 1.1}, {"order": "spins opposed in 2/3 of the Ni–Ni pairs at 4.92 Å and 1/3 at 5.37 Å", "energy_meV_per_magnetic_atom": 2.3}]}, "measured": ["Measured: saturation moment per atom 0.136 μB (LiSbF6 type, 4.2 K, magnetization vs 1/H)."], "structure": {"cell": {"a": 4.923, "c": 13.672}, "sites": [["Ni", "3a", 0, 0, 0], ["Pt", "3b", 0, 0, 0.5], ["F", "18f", 0.0062, 0.3499, 0.2492]], "relaxed_in": "r²SCAN+U (U = 2.4 eV on Ni)", "starting_structure": "a measured one from the Crystallography Open Database"}, "ground_state": {"method": "r²SCAN+U", "program": "dft", "energy_above_hull_meV_per_atom": 0}, "notes_on_the_results": {"notes": ["By their coarse meshes of k-points, the list's energies can be several meV off.", "This is the lowest state found from six collinear starts. The list's distances and energies, per Ni, are from rougher runs with fewer k-points, on the structure relaxed from parallel spins. With the full k-points, and relaxed only where that promised a gain, the best other state lies 1.1 meV per Ni higher. The list leaves out further states, from +2.6 up."]}}